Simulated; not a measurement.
{"formula": "RhAs3", "space_group": "Im-3", "property": "relaxed structure and formation energy", "method": {"name": "r²SCAN", "program": "dft", "known_error": "On compounds other than oxides and halides in our tests, it missed measured formation enthalpies by 0.06 eV per atom and volumes by 1.6% on average. Its competing phases and elements may have used any of our builds. Put on one zero, their energies agreed within 0.13 meV per atom in nine of ten, but about one magnetic run in fifty ended in another state."}, "notes": ["A learned potential took the relaxation's first steps, and DFT finished it. No distortion of lower symmetry was looked for, except any that an order of spins or orbitals brings, so the crystal may be unstable against one.", "The hull is built from a list of measured and predicted phases of these elements, in the same method. Most of those were relaxed by a learned potential and then loosely by DFT, which in a few left the potential's cell as it was.", "In our tests the cohesive energies of 22 transition metals missed by 0.4 eV per atom on average, and a compound carries its elements' errors in proportion.", "The formation energy is relative to fcc Rh and black As (not its usual form).", "Our list of phases has no other structure of this formula, so none was compared."], "caution": "Some of these results are doubtful; see the notes after them.", "values": {"formation_energy_eV_per_atom": -0.493, "energy_above_hull_meV_per_atom": 0, "cohesive_energy_eV_per_atom": 4.01, "band_gap_eV": 0.0, "states_at_fermi_level_per_eV_per_atom": 0.007, "unenhanced_sommerfeld_coefficient_mJ_per_K2_per_mol_of_atoms": 0.016, "density_g_per_cm3": 7.09, "volume_Å3_per_atom": 19.19, "magnetic_order": "none", "dimensions_of_bonding": 3, "is_polar": false, "nearest_neighbours_Å": {"Rh–As": 2.45}, "neighbours": {"Rh": "6 As at 2.45 Å [RhAs₆ octahedron, angles 84 to 96°]", "As": "2 Rh at 2.45 Å and 2 As at 2.48 and 2.58 Å"}, "lowest_mixture_of_other_formulas": [{"formula": "RhAs2", "space_group": "P2_1/c", "share_of_atoms": 0.75, "formation_energy_eV_per_atom": -0.568, "structure_is_from": "the Materials Project"}, {"formula": "As", "share_of_atoms": 0.25}], "energy_above_that_mixture_meV_per_atom": -68}, "measured": ["Measured at an unlisted temperature: a = 8.451 Å (Acta Chemica Scandinavica A 28, 99, 1974; COD 9015095). The relaxed volume is 1.7% larger. In the measured cell, the relaxed fractional coordinates put every atom within 0.01 Å of its measured place.", "Measured: density 7.21 g/cm³ (skutterudite, 298 K, X-ray density).", "Measured: volume 18.86 Å³/atom (diffraction)."], "structure": {"cell": {"a": 8.499}, "sites": [["Rh", "8c", 0.25, 0.25, 0.25], ["As", "24g", 0, 0.1457, 0.3485]], "relaxed_in": "r²SCAN", "before_relaxation": {"source": "a measured one from the Crystallography Open Database", "space_group": "Im-3", "cell": {"a": 8.451}, "sites": [["Rh", "8c", 0.25, 0.25, 0.25], ["As", "24g", 0, 0.1459, 0.3483]]}}, "notes_on_the_results": {"notes": ["The states at the Fermi level are averaged over about 0.1 eV. The mesh of k-points doesn't resolve so few, so they and the Sommerfeld coefficient are only rough.", "Through its 6 As, Rh shares corners with 6 Rh (Rh–As–Rh 120°).", "The relaxed crystal is itself among the listed phases, one from the Materials Project, and the Materials Project or the COD lists a sample in its space group.", "No moments survive from a start with parallel spins.", "Any gap is under 0.05 eV, as the valence and conduction bands touch or nearly do. They are at most 0.01 eV apart.", "Its bands, in r²SCAN, touch or overlap only slightly, and that functional can close a real gap."]}, "run_times": {"relaxation_and_ground_state": ["r²SCAN single point, 4 runs (16 atoms): from 8 s (5×5×5 k-mesh, light settings) to 19 s (5×5×5 k-mesh, spin-polarised, light settings) on 4 vCPUs (AMD EPYC), summing to 56 s.", "r²SCAN relaxation (16 atoms, 5×5×5 k-mesh, 4 steps): 6 s on 16 vCPUs (AMD EPYC).", "r²SCAN single point with band energies, 2 runs (16 atoms, 6×6×6 k-mesh): 12 s (bands at 59 k-points) and 19 s (bands at 151 k-points) on 16 vCPUs (AMD EPYC).", "r²SCAN single point with band energies (16 atoms, 6×6×6 k-mesh, bands at 2 k-points): 15 s on 4 vCPUs (AMD EPYC).", "Together these used 15 vCPU-minutes."]}}